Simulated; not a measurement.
{"formula": "HgIn2Se4", "space_group": "I-4", "property": "the gap in a hybrid made for molecules, with unscreened exchange at long range", "method": {"name": "a long-range corrected hybrid, starting from the crystal as relaxed in r²SCAN+rVV10", "program": "dft", "settings": {"hybrid": "LC-wPBE"}, "run_in": "LC-ωPBE", "as_run": ["The DFT code calculated the crystal as relaxed in r²SCAN+rVV10, with no atom moved, in LC-ωPBE, which has no exact exchange at short range and 100% at long range, on PBE."], "in_general": "CAM-B3LYP (Yanai et al., 2004) and LC-ωPBE (Vydrov and Scuseria, 2006) lack a crystal's screening. Spin–orbit coupling and zero-point motion are left out. Allowing for those, in our tests CAM-B3LYP's gaps were 1 to 3 eV too wide in semiconductors and main-group oxides, and LC-ωPBE's 4 to 5, reaching 5 and 7 with partly filled d shells. CAM-B3LYP was within about 1 eV in alkali halides and alkaline-earth fluorides. The DFT code gives the levels and the moments. Our own scripts find the band edges, taking levels between the k-mesh's points from a like hybrid of shorter range."}, "notes": ["The DFT code calculated the crystal as relaxed in r²SCAN+rVV10, with no atom moved, in LC-ωPBE, which has no exact exchange at short range and 100% at long range, on PBE."], "values": {"band_gap_by_LC-ωPBE_in_eV": 5.78}, "structure": {"cell": {"a": 5.877, "c": 11.575}, "sites": [["Hg", "2a", 0, 0, 0], ["In", "2b", 0, 0, 0.5], ["In", "2c", 0, 0.5, 0.25], ["Se", "8g", 0.2217, 0.2674, 0.639]], "relaxed_in": "r²SCAN+rVV10", "starting_structure": "a measured one from the Crystallography Open Database"}, "notes_on_the_results": {"notes": ["Band gap (LC-ωPBE): 5.78 eV, direct, at Γ. r²SCAN+rVV10's own gap is 1.00 eV, and direct."]}, "run_times": {"this_calculation": ["LC-ωPBE single point (7 atoms, 75 k-points): 34 s on 16 vCPUs (AMD EPYC).", "The DFT code, double-range-separated hybrid single point with band energies (7 atoms, 75 k-points, bands at 1 k-point): 43 s on 16 vCPUs (AMD EPYC).", "Together these used 21 vCPU-minutes."]}}